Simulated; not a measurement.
{"subject": "Diffusion of one Al adatom at an A step (with a square microfacet), with Mg in every second site of its edge, of Al(111)", "series": ["Al adatoms at an A step (with a square microfacet) of Al(111), with a solute in its edge, in which the solute changes"], "substrate": "The cell has Al₇₈Mg₂ and one adatom, in 11.28 × 11.63 Å at 90°, and is 24.7 Å high. It was cut from the fcc crystal (a = 3.990 Å in r²SCAN+rVV10), with close-packed rows along x, and its lowest 40 atoms are held. The slab is the vicinal (3 2 2) face, whose straight steps have no kinks and lie only four or five rows apart. The added element's arrangement is a chosen model, and wasn't compared with others, such as mixed, clustered or misfitted ones. The clean slab was relaxed in each semilocal method, also from one random shake, which found nothing lower by over 0.02 eV. No other reconstruction was tried, whatever the real face does.", "method": {"r²SCAN+rVV10": "Plane-wave PAW in the DFT code, with a cutoff of 450 eV (the middle of a smooth one), 3 × 3 k-points centred on Γ, Gaussian smearing of 0.15 eV extrapolated to zero, and a dipole correction. Sites and saddles were run without spin, unless a test of each found a lower magnetic state. Each site and saddle is converged to 0.03 eV/Å on DFT's own forces, and each saddle's DFT curvature along its path is negative or nearly zero, unless a doubt says otherwise. Forces had an SCF tolerance of 1e-6 eV an atom, which is looser than the default. Each energy had the default, and the program's search for lower electronic states.", "PBEsol": "Converged in the same way at its own lattice constant (+0.6%), with a cutoff of 420 eV. r²SCAN+rVV10's points didn't give its barriers, so it had a search of its own, from those paths.", "RPBE": "Converged in the same way at its own lattice constant (+1.9%), with a cutoff of 420 eV. Its points began at r²SCAN+rVV10's, and it had no search of its own for other sites or paths.", "search": "The learned potential PET-MAD-S v1.6.0 and then PET-OMAD-S v1.0.0, corrected to this case's 50 r²SCAN+rVV10 points, proposed the structures. From 23 unlike places it found 7 sites and traced 5 paths between sites, and 3 exchanges with one surface atom, of which DFT followed the lowest if it came within about 0.6 eV of the hops. Every energy here is DFT's, but which sites a saddle joins, and the stability of each point in other directions, rest on that corrected potential.", "left_out": "The energies have no zero-point or thermal part, and no spin–orbit coupling. The cell is neutral, and the surface has no defects but those named."}, "known_errors": ["Against 5 measured barriers along steps, r²SCAN+rVV10's median error is 35% (0.27 eV), and against 10 measured Ehrlich–Schwoebel barriers it is 0.15 eV (120% of their mean size), with 0.68 eV the worst. PBEsol's are 39% and 136%, and RPBE's 30% and 98%. Always guessing the median measured value would err by 18% and 0.05 eV (44%), so both miss our marks. It was noticed afterwards that one measured descent probably counts from a trap at the step's brink. Counted so, r²SCAN+rVV10's median error falls to 0.10 eV (85%), which still misses. Real steps have kinks, at which descent can be easier. On flat faces, mostly of metals, r²SCAN+rVV10's barriers have a median error of 26% against 87 measurements, which misses our mark of 20%.", "Against 26 measured adsorption energies of metal atoms, nearly all on metals, r²SCAN+rVV10's median error is 26% (0.53 eV; always guessing the measured median gives 15%), and it binds too strongly in 21. That misses our mark of 10%.", "A harder search from other starts, begun on another potential, was made for 7 random cases of this sort (1 slower one had not ended, and may do worse). It changed none of 27 barriers by over 0.03 eV, and 1 more had a value in only one of the searches. Rearranged structures are only met by chance, and it met one over 0.1 eV below the usual search's lowest in none of those cases.", "In 4 random cases at steps, one more layer with a finer k-mesh and more vacuum changed barriers by a mean of 0.02 eV (4% of their mean size) and at most 0.05 eV, and adsorption energies by a mean of 0.01 eV (1% or less of their mean size) and at most 0.01 eV. It changed one case's Ehrlich–Schwoebel barriers by more, from +0.09 to -0.06 eV by a hop, and from -0.07 to -0.16 by exchange. Wider terraces weren't tried. "], "meanings": "An adsorption energy is from the clean slab and the free atom, and is negative where the atom binds. The terrace's hop runs along the step, between the first and second rows behind the edge's own. A barrier for descending counts from the lowest site at the brink, or from the terrace's if the brink has none. An Ehrlich–Schwoebel barrier is the descent's saddle less that of the terrace's hop. In an exchange the adatom takes the place of an atom of the edge, and pushes it out to the step's foot. Exchange on the terrace and along the foot isn't covered, though on some (100) faces it is the terrace's easier move.", "doubts": ["Some of these results are doubtful; see the notes after them."], "energies_eV": {"barrier for hopping on the terrace": {"r²SCAN+rVV10": 0.091, "PBEsol": 0.08, "RPBE": 0.091}, "barrier for hopping along the step's foot": {"r²SCAN+rVV10": 0.332, "PBEsol": 0.305, "RPBE": 0.283}, "barrier for descending by a hop": {"r²SCAN+rVV10": 0.772, "PBEsol": 0.779, "RPBE": 0.662}, "Ehrlich–Schwoebel barrier, by a hop": {"r²SCAN+rVV10": 0.63, "PBEsol": 0.654, "RPBE": 0.537}, "barrier for descending by exchange": {"r²SCAN+rVV10": 0.103, "PBEsol": 0.088, "RPBE": 0.113}, "Ehrlich–Schwoebel barrier, by exchange": {"r²SCAN+rVV10": -0.039, "PBEsol": -0.038, "RPBE": -0.012}, "energy at the step's foot, from the terrace": {"r²SCAN+rVV10": -0.725, "PBEsol": -0.674, "RPBE": -0.565}, "adsorption energy at the step's foot": {"r²SCAN+rVV10": -3.549, "PBEsol": -3.606, "RPBE": -3.002}, "adsorption energy in the rearranged structure": {"r²SCAN+rVV10": -3.591}}, "agreement_between_methods": ["The barrier for hopping along the step's foot spans 0.049 eV among these 3 methods, or 16% of their mean size.", "The adsorption energy at the step's foot spans 0.604 eV among these 3 methods, or 18% of their mean size.", "Of descent by a hop and descent by exchange, descent by exchange is lower in r²SCAN+rVV10, PBEsol and RPBE.", "They agree on the sign of each energy that more than one of them gives."], "rates_per_second": {"about": "At 25, 100, 250 and 400 °C, for crossing one copy of that saddle from the site that its barrier counts from, by transition-state theory with no tunnelling or recrossing. Every method takes r²SCAN+rVV10's prefactors, which treat the adatom alone, on a held slab, as a quantum harmonic oscillator. The prefactors haven't been checked against measurements, and an error of 0.1 eV in a barrier changes a rate 49-fold at 25 °C and 5.6-fold at 400 °C.", "hopping on the terrace": {"prefactor": "3.8e12, 3.8e12, 3.8e12, 3.8e12 (from vibrations of 4.0, 4.3 and 6.8 THz at the site, and 4.7 and 6.7 THz across the saddle)", "note": "The barrier is under 3 kT from 100 °C in r²SCAN+rVV10, PBEsol and RPBE. The motion is then no longer by separate hops, and the rate is only a scale.", "r²SCAN+rVV10": "1.1e11, 2.2e11, 5.0e11, 7.9e11", "PBEsol": "1.7e11, 3.2e11, 6.4e11, 9.5e11", "RPBE": "1.1e11, 2.2e11, 5.0e11, 7.9e11", "fastest_over_slowest": "1.5, 1.4, 1.3, 1.2"}, "hopping along the step's foot": {"prefactor": "3.8e12, 3.8e12, 3.8e12, 3.8e12 (assumed to be that for hopping on the terrace, so these rates may be tenfold off or more)", "r²SCAN+rVV10": "9.3e6, 1.2e8, 2.4e9, 1.2e10", "PBEsol": "2.7e7, 2.9e8, 4.4e9, 2.0e10", "RPBE": "6.3e7, 5.7e8, 7.1e9, 2.9e10", "fastest_over_slowest": "6.7, 4.6, 3, 2.3"}, "descending by a hop": {"prefactor": "1.2e13, 1.2e13, 1.2e13, 1.2e13 (from vibrations of 3.3, 4.8 and 6.8 THz at the site, and 1.5 and 6.4 THz across the saddle)", "r²SCAN+rVV10": "1.1e0, 4.5e2, 4.3e5, 1.9e7", "PBEsol": "8.2e-1, 3.6e2, 3.7e5, 1.7e7", "RPBE": "7.8e1, 1.4e4, 4.9e6, 1.3e8", "fastest_over_slowest": "95, 38, 13, 7.5"}, "descending by exchange": {"prefactor": "3.8e12, 3.8e12, 3.8e12, 3.8e12 (assumed to be that for hopping on the terrace, so these rates may be tenfold off or more)", "note": "The barrier is under 3 kT from 100 °C in PBEsol, and from 250 °C in r²SCAN+rVV10 and RPBE. The motion is then no longer by separate hops, and the rate is only a scale.", "r²SCAN+rVV10": "6.9e10, 1.5e11, 3.8e11, 6.4e11", "PBEsol": "1.2e11, 2.5e11, 5.4e11, 8.3e11", "RPBE": "4.7e10, 1.1e11, 3.1e11, 5.4e11", "fastest_over_slowest": "2.6, 2.2, 1.7, 1.5"}}, "sites_and_saddles_in_r²SCAN+rVV10": {"terrace site": {"nearest_neighbours_A": "1 Al at 2.64, 2 Al at 2.65", "distance_beyond_the_edge's_row_A": -3.09, "height_over_the_edge's_row_A": 1.95, "most_displaced_atom_of_the_slab": "Al, by 0.12 Å", "adatom's_Hirshfeld_moment_muB": 0.0, "change_in_the_work_function_eV": 0.08, "atoms_around_the_adatom_A": "Al 0.00 0.00 0.00; Al -0.01 1.33 -2.28; Al 1.49 -1.16 -1.86; Al -1.51 -1.16 -1.85; Mg -0.01 -3.54 -1.03; Al 2.84 1.24 -2.27; Al -2.87 1.24 -2.28"}, "saddle on the terrace": {"energy_over_the_terrace_site_eV": 0.091, "nearest_neighbours_A": "2 Al at 2.62, 1 Al at 2.76", "distance_beyond_the_edge's_row_A": -3.24, "height_over_the_edge's_row_A": 1.97, "most_displaced_atom_of_the_slab": "Al, by 0.18 Å", "adatom's_Hirshfeld_moment_muB": 0.0, "change_in_the_work_function_eV": 0.08, "adatom's_rough_share_of_the_motion_along_the_path": 0.74, "atoms_around_the_adatom_A": "Al 0.00 0.00 0.00; Al -1.19 -1.42 -1.86; Al 0.36 1.15 -2.33; Al 1.70 -1.29 -1.75; Al -2.46 1.08 -2.19; Al 0.28 -3.69 -1.30; Al 3.18 1.12 -2.29"}, "site at the brink": {"energy_over_the_terrace_site_eV": -0.051, "nearest_neighbours_A": "1 Al at 2.58, 1 Al at 2.69, 1 Al at 2.71", "distance_beyond_the_edge's_row_A": -1.08, "height_over_the_edge's_row_A": 1.88, "most_displaced_atom_of_the_slab": "Al, by 0.44 Å", "adatom's_Hirshfeld_moment_muB": 0.0, "change_in_the_work_function_eV": 0.1, "atoms_around_the_adatom_A": "Al 0.00 0.00 0.00; Al -0.06 -1.82 -1.84; Al 1.38 0.90 -2.13; Al -1.45 0.88 -2.11; Mg 2.74 -1.52 -1.31; Mg -2.85 -1.54 -1.33; Al -0.04 3.24 -2.62"}, "saddle of the descent by a hop": {"energy_over_the_terrace_site_eV": 0.721, "nearest_neighbours_A": "1 Al at 2.58, 1 Mg at 3.14", "distance_beyond_the_edge's_row_A": 0.87, "height_over_the_edge's_row_A": 2.16, "most_displaced_atom_of_the_slab": "Al, by 0.23 Å", "adatom's_Hirshfeld_moment_muB": 0.0, "change_in_the_work_function_eV": 0.16, "adatom's_rough_share_of_the_motion_along_the_path": 0.94, "atoms_around_the_adatom_A": "Al 0.00 0.00 0.00; Al 0.32 0.42 -2.53; Mg -2.47 0.22 -1.92; Mg 3.06 0.23 -1.94; Al -1.13 2.73 -2.80; Al 1.74 2.74 -2.82"}, "saddle of the descent by exchange": {"energy_over_the_terrace_site_eV": 0.052, "nearest_neighbours_A": "1 Al at 2.59, 1 Al at 2.64, 1 Al at 2.67, 1 Mg at 2.99, 1 Mg at 3.15", "distance_beyond_the_edge's_row_A": -0.71, "height_over_the_edge's_row_A": 1.37, "most_displaced_atom_of_the_slab": "Al, by 1.37 Å, with its neighbours 1 Al at 2.48, 1 Al at 2.59, 1 Mg at 2.74, 1 Al at 2.85, 1 Al at 2.88 Å", "adatom's_Hirshfeld_moment_muB": 0.0, "change_in_the_work_function_eV": 0.04, "adatom's_rough_share_of_the_motion_along_the_path": 0.27, "atoms_around_the_adatom_A": "Al 0.00 0.00 0.00; Al -0.53 -2.21 -1.23; Al -1.43 1.45 -1.68; Al 1.46 1.42 -1.72; Mg 2.60 -1.12 -0.94; Mg -2.91 -0.93 -0.79; Al -1.36 -0.76 -3.54; Al 1.43 -0.79 -3.59"}, "site at the step's foot": {"energy_over_the_terrace_site_eV": -0.725, "nearest_neighbours_A": "1 Al at 2.67, 1 Al at 2.69, 1 Al at 2.73, 1 Al at 2.74, 1 Mg at 2.82", "distance_beyond_the_edge's_row_A": 2.5, "height_over_the_edge's_row_A": -0.16, "most_displaced_atom_of_the_slab": "Al, by 0.18 Å", "adatom's_Hirshfeld_moment_muB": 0.0, "change_in_the_work_function_eV": 0.04, "atoms_around_the_adatom_A": "Al 0.00 0.00 0.00; Al 1.37 0.26 -2.27; Al -0.08 -2.14 -1.62; Al -1.56 0.26 -2.23; Al 1.29 2.39 -0.38; Mg -1.60 2.31 -0.05; Al -0.13 2.66 -2.76; Al 2.72 -2.14 -1.77; Al -2.93 -2.14 -1.77"}, "saddle along the step's foot": {"energy_over_the_terrace_site_eV": -0.393, "nearest_neighbours_A": "1 Al at 2.63, 1 Al at 2.66, 1 Al at 2.76, 1 Mg at 2.88", "distance_beyond_the_edge's_row_A": 3.18, "height_over_the_edge's_row_A": -0.27, "most_displaced_atom_of_the_slab": "Al, by 0.20 Å", "adatom's_Hirshfeld_moment_muB": 0.0, "change_in_the_work_function_eV": 0.08, "adatom's_rough_share_of_the_motion_along_the_path": 0.8, "atoms_around_the_adatom_A": "Al 0.00 0.00 0.00; Al -0.20 0.98 -2.43; Al 1.30 -1.50 -1.76; Al -1.60 -1.45 -1.71; Mg -0.18 2.87 -0.12; Al 2.64 0.94 -2.12; Al -3.03 0.96 -2.15; Al -0.17 -3.84 -1.32; Al 2.66 3.15 -0.37"}, "rearranged structure": {"energy_over_the_terrace_site_eV": -0.768, "nearest_neighbours_A": "1 Al at 2.73, 1 Al at 2.78, 1 Al at 2.79, 1 Al at 2.82, 1 Al at 2.83, 1 Al at 2.84, 1 Al at 2.86, 1 Mg at 2.87", "distance_beyond_the_edge's_row_A": 0.07, "height_over_the_edge's_row_A": -0.0, "most_displaced_atom_of_the_slab": "Mg, by 2.71 Å, with its neighbours 2 Al at 2.86, 1 Al at 2.87, 1 Al at 2.88, 1 Al at 2.89 Å", "adatom's_Hirshfeld_moment_muB": 0.0, "change_in_the_work_function_eV": -0.1, "atoms_around_the_adatom_A": "Al 0.00 0.00 0.00; Al -2.73 0.02 -0.02; Al -1.37 2.36 -0.51; Al 1.42 2.34 -0.51; Al 2.82 0.03 -0.02; Al -1.39 0.26 -2.45; Al 1.44 0.24 -2.43; Al -0.01 -2.15 -1.89; Mg 1.44 -2.41 0.59; Al 0.03 2.63 -2.94; Al -2.81 -2.16 -1.80; Al 2.89 -2.15 -1.90"}}, "clean_surface": {"work_function_eV": {"r²SCAN+rVV10": 3.98, "PBEsol": 3.94, "RPBE": 3.81}}, "free_atom": {"moment_muB": {"r²SCAN+rVV10": 1.0, "PBEsol": 1.0, "RPBE": 1.0}}, "notes_on_the_results": {"doubts": ["The search met a structure in which the atom has gone beneath the surface, or displaced or reacted with its atoms, and which is 0.04 eV lower in r²SCAN+rVV10 and 0.05 eV lower in PBEsol. So any barriers are those of a metastable adatom, and the barrier to that structure, which wasn't calculated, may be lower."]}, "run_times": ["r²SCAN+rVV10 relaxation of a bulk metal in the DFT code (1 atoms): 7 s on 8 vCPUs (AMD EPYC).", "r²SCAN+rVV10 relaxation of a clean slab (80 atoms): 125 s on 16 vCPUs (AMD EPYC).", "search for sites and paths on the learned potential PET-MAD-S v1.6.0 (81 atoms): 712 s on 8 vCPUs (AMD EPYC).", "r²SCAN+rVV10 single points that steer the search in the DFT code, 7 runs (81 atoms): 21 to 229 s each on 16 vCPUs (AMD EPYC, Intel Xeon).", "search for sites and paths on the learned potential PET-OMAD-S v1.0.0, corrected to the DFT points so far, 8 runs (81 atoms): 154 to 860 s each on 8 vCPUs (AMD EPYC, Intel Xeon).", "r²SCAN+rVV10 points that settle a minimum, and its search for lower states, in the DFT code, 6 runs (81 atoms): 142 to 271 s each on 16 vCPUs (AMD EPYC, Intel Xeon).", "r²SCAN+rVV10 points that settle a saddle, and its search for lower states, in the DFT code, 6 runs (81 atoms): 139 to 452 s each on 16 vCPUs (AMD EPYC, Intel Xeon).", "r²SCAN+rVV10 single point of a clean slab, with the search for lower states, in the DFT code (80 atoms): 163 s on 16 vCPUs (AMD EPYC).", "r²SCAN+rVV10 states of a free atom in the DFT code (1 atoms): 222 s on 8 vCPUs (AMD EPYC).", "r²SCAN+rVV10 single points for the adatom's vibrations in the DFT code, 6 runs (81 atoms): 106 to 274 s each on 16 vCPUs (AMD EPYC, Intel Xeon, Intel Xeon 6975P-C).", "PBEsol relaxation of a bulk metal in the DFT code (1 atoms): 5 s on 8 vCPUs (AMD EPYC).", "PBEsol relaxation of a clean slab, 2 runs (80 atoms): 34 to 240 s each on 16 vCPUs (AMD EPYC 9755, Intel Xeon).", "PBEsol single point of a clean slab, with the search for lower states, in the DFT code (80 atoms): 124 s on 16 vCPUs (Intel Xeon 6975P-C).", "PBEsol states of a free atom in the DFT code (1 atoms): 65 s on 8 vCPUs (AMD EPYC).", "PBEsol points that settle a minimum, and its search for lower states, in the DFT code, 4 runs (81 atoms): 83 to 163 s each on 16 vCPUs (AMD EPYC, Intel Xeon).", "PBEsol points that settle a saddle, and its search for lower states, in the DFT code, 6 runs (81 atoms): 116 to 206 s each on 16 vCPUs (AMD EPYC, Intel Xeon).", "PBEsol single points that steer the search in the DFT code, 4 runs (81 atoms): 25 to 159 s each on 16 vCPUs (AMD EPYC, AMD EPYC 9755, Intel Xeon).", "RPBE relaxation of a bulk metal in the DFT code (1 atoms): 6 s on 8 vCPUs (AMD EPYC).", "RPBE relaxation of a clean slab, 2 runs (80 atoms): 29 to 168 s each on 16 vCPUs (AMD EPYC 9755).", "RPBE single point of a clean slab, with the search for lower states, in the DFT code (80 atoms): 147 s on 16 vCPUs (Intel Xeon 6975P-C).", "RPBE states of a free atom in the DFT code (1 atoms): 41 s on 8 vCPUs (AMD EPYC).", "RPBE points that settle a minimum, and its search for lower states, in the DFT code, 3 runs (81 atoms): 114 to 157 s each on 16 vCPUs (Intel Xeon).", "RPBE points that settle a saddle, and its search for lower states, in the DFT code, 6 runs (81 atoms): 112 to 420 s each on 16 vCPUs (AMD EPYC, Intel Xeon)."]}